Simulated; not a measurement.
{"formula": "Ba2BiNbO6", "space_group": "C2/m", "property": "refractive index and optical absorption", "method": {"name": "r²SCAN by independent particles, moved to HSE06's gap, without excitons, local fields, phonons or spin–orbit coupling", "program": "dft", "known_error": "In our tests on 54 crystals with direct gaps over 1.2 eV, it missed the refractive index measured below the gap by 3% on average, while Abbe numbers were about a quarter too high, and absorption near the edge was often only half the measured."}, "notes": ["If p, d or f levels of Bi form a band edge, spin–orbit coupling mixes them, which can shrink the spread between polarisations.", "The onsets share the error of HSE06's gap. In our tests on 25 oxides of early transition metals to which it gave 2 to 4 eV, HSE06 missed the measured gap, mostly an edge of absorption, by 0.4 eV on average, and was usually too wide.", "Coordinates of k are in the reciprocal axes of the conventional cell.", "The remaining notes are on the crystal's structure and ground state.", "With spin–orbit coupling a gap in r²SCAN is usually too narrow, so it needn't be nearer the real one than the gap without."], "caution": "Some of these results are doubtful; see the notes after them.", "structure": {"cell": {"a": 10.46, "b": 6.045, "c": 6.111, "beta": 125.28}, "sites": [["Ba", "4i", 0.2489, 0, 0.744], ["Bi", "2a", 0, 0, 0], ["Nb", "2d", 0, 0.5, 0.5], ["O", "4i", 0.271, 0, 0.2064], ["O", "8j", 0.0351, 0.2675, 0.3075]], "relaxed_in": "r²SCAN", "starting_structure": "a calculated one from the Open Quantum Materials Database"}, "values": {"refractive_index_at_long_wavelengths": 2.26, "electronic_permittivity": 5.1, "refractive_index_at_589_nm": 2.35, "refractive_index_at_589_nm_by_polarisation": {"along b": 2.35, "at 6° from a": 2.35, "nearly perpendicular to the ab plane": 2.36}, "birefringence_at_long_wavelengths": 0.017, "birefringence_at_589_nm": 0.013, "abbe_number": 17, "onset_of_direct_absorption_at_1_per_μm_eV": 3.21, "onset_above_band_gap_eV": 0.12, "onset_of_direct_absorption_at_10_per_μm_eV": 3.78, "direct_absorption_at_589_nm_per_μm": 0, "efficiency_of_an_ideal_solar_cell_0.5_μm_thick_by_direct_absorption_percent": 2.6}, "ground_state": {"method": "r²SCAN", "program": "dft", "energy_above_hull_meV_per_atom": 22, "magnetic_order": "none"}, "notes_on_the_results": {"notes": ["Every transition is moved up by 0.72 eV, which makes the least direct gap 3.14 eV, as in HSE06. The band gap in HSE06 is 3.09 eV, and without phonons nothing is absorbed between the two.", "The transition across r²SCAN's least direct gap, at the zone-boundary point k = (1, 0, −0.5), is allowed: its Kane energy 2|p|²/m is 1.33 eV, as a mean over polarisations.", "Some polarisation reaches 1 per μm at 3.17 eV, and at 3.35 eV all of them do, a spread of 0.18 eV. The first polarisation lies along b and the last at 20° from c, 90° apart.", "Up to 10 eV, the mean ε₂, smoothed by 0.1 eV, has peaks of 1.8 at 4.0 eV, 9.2 at 6.0 eV and 4.1 at 7.8 eV.", "Sunlight (AM1.5G) offers 1.4 mA/cm² above the band gap of 3.09 eV, of which a film 500 nm thick on a mirror, with no reflection at its front, absorbs 1.0 by direct transitions. With only the radiative loss of a perfect absorber with that gap, a film's efficiency would be 2.6%.", "Spin–orbit coupling, which is left out, narrows the least direct gap by 0.42 eV, and may move the onsets by as much. The Abbe number would be lower, with the edge so near to blue light. A solar cell's efficiency could be far from this one.", "The remaining notes are on the crystal's structure and ground state.", "The crystal's relaxation began in space group P-1 with 10 atoms in the primitive cell, and ended within 0.03 Å of the higher symmetry of space group C2/m.", "Without spin–orbit coupling, a wide gap in r²SCAN of an oxide of Bi is typically within about 10% of the measured edge of absorption."]}, "run_times": {"this_property": ["HSE06 single point with band energies (10 atoms, 4×4×4 k-mesh, bands at 1 k-point): 15 s on 16 vCPUs (AMD EPYC).", "r²SCAN single point with independent-particle optics (10 atoms, 5×5×5 k-mesh, 91 bands, k·p interpolation between the k-points): 67 s on 4 vCPUs (AMD EPYC).", "r²SCAN single point with independent-particle optics (10 atoms, 5×5×5 k-mesh, 1 k-point for the optics, 31 empty bands): 27 s on 4 vCPUs (AMD EPYC).", "Together these used 10 vCPU-minutes."]}}